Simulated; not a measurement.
{"formula": "Cu(HSeO3)2·2H2O", "space_group": "P2_1/c", "property": "altermagnetism and spin splitting", "method": {"name": "r²SCAN+U+rVV10 (U = 3 eV on Cu)", "program": "dft", "known_error": "Its classing of a given order agreed with a second analysis for all 137 antiferromagnets in our tests, and r²SCAN overstated the largest splitting by 40% in the one metal that we set against photoemission (Yang et al., arXiv:2405.12575)."}, "notes": ["These values belong to the calculated collinear order, which may well not be the real one, and another order would have others.", "In the calculated order, spins are opposed in all of the Cu–Cu pairs at 5.46 Å and in none at 6.08 Å. The real crystal's pattern can be another.", "A mean splitting is over a k-mesh with points where symmetry allows no splitting, which in our tests made it typically 5% too low, and can hide most of a small one.", "The remaining notes are on the crystal's structure and ground state.", "In our tests on ten oxides and oxychlorides of divalent Cu, the gap in r²SCAN with a U missed measured ones by 0.4 eV on average, and was from 1.0 too narrow to 0.4 too wide.", "r²SCAN+U+rVV10 can choose the wrong magnetic order, or give one to a crystal that really has none."], "caution": "Some of these results are doubtful; see the notes after them.", "structure": {"cell": {"a": 6.177, "b": 6.081, "c": 9.073, "beta": 91.03}, "sites": [["Cu", "2a", 0, 0, 0], ["H", "4e", 0.2266, 0.0428, 0.4652], ["H", "4e", 0.3512, 0.2016, 0.5724], ["H", "4e", 0.4107, 0.2289, 0.8377], ["Se", "4e", 0.2395, 0.7275, 0.242], ["O", "4e", 0.1051, 0.5383, 0.7004], ["O", "4e", 0.2098, 0.7231, 0.4269], ["O", "4e", 0.2728, 0.1952, 0.4777], ["O", "4e", 0.5092, 0.6668, 0.7488]], "relaxed_in": "r²SCAN+U+rVV10 (U = 3 eV on Cu)", "starting_structure": "a calculated one from the Materials Project"}, "values": {"is_altermagnet": true, "largest_spin_moment_within_a_sphere_μB": 0.73, "wave_type": "d", "mean_splitting_in_the_top_1_eV_of_filled_states_eV": 0.028, "mean_splitting_in_the_bottom_1_eV_of_empty_states_eV": 0.002, "largest_splitting_in_those_filled_states_eV": 0.149, "is_clearly_below_other_sorts_of_order": false, "best_other_order_less_best_altermagnet_meV_per_magnetic_atom": 0.0}, "ground_state": {"method": "r²SCAN+U+rVV10", "program": "dft", "energy_above_hull_meV_per_atom": 0, "magnetic_order": "antiferromagnetic"}, "notes_on_the_results": {"notes": ["It is an altermagnet, of d-wave type. No translation or inversion takes one spin's atoms to the other's, but a twofold screw rotation does. So the two spins' bands are split, with a sign that changes across two surfaces through Γ. Of the orders that were searched, the best that isn't an altermagnet lies within 0.5 meV per Cu of it, which is too close to rank. That compares the best order of each sort on the structure and k-points of the search's rougher runs, and so leaves out what each gains by relaxing. An order that alternates from cell to cell is no altermagnet. For each of the 7 distinct ways to double the cell, the one that is most like this order was also run, with no atom moved from this order's own relaxed structure. The lowest of those, which alternates across the (100) planes, lies within 0.5 meV per Cu of it, which is too close to rank. The energy that is given for the best other order counts the lowest of the doubled cells too.", "The splittings leave out spin–orbit coupling, and are between each band and the same band of the other spin at its k-point. The largest splitting found in the top 1 eV of the filled states is 0.15 eV, between −0.32 and −0.17 eV from the valence top, at a point near k = (0.3, 0.3, −0.17). Bands are paired in order of energy, which understates a splitting where they cross. Here k is in the reciprocal axes of the conventional cell."]}, "run_times": {"this_property": ["r²SCAN+U+rVV10 single point, 8 runs (spin-polarised): from 33 s (34 atoms, 64 k-points) to 65 s (68 atoms, 32 k-points) on 16 vCPUs (AMD EPYC), summing to 5.6 min."]}}